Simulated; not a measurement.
{"formula": "CuW0.875Mo0.125O4", "space_group": "P-1", "property": "random alloy", "of": {"alloy": "CuW1-xMoxO4", "x": 0.125}, "method": {"name": "r²SCAN on a special quasirandom cell of 96 atoms, at 0 K and without the entropy of mixing; the gap is HSE06's without spin–orbit coupling, from that cell's highest filled level to its lowest empty one", "program": "The DFT code, and icet 4.0 for the arrangement", "known_error": "In our tests on nine magnetic oxides of copper, HSE06's gap was always wider than the measured one, by 1.4 eV on average."}, "notes": ["The gap is that of one small arrangement, whose outermost levels may lie on a few atoms, so it can differ in a larger cell.", "In our tests two codes' mixing energies differed by up to 1.3 meV per atom, which here would be 0.07 eV in the interaction parameter.", "Without a U, r²SCAN's gap in a compound with moments on an open d shell can be several times too narrow, or missing.", "r²SCAN can choose the wrong magnetic order for an end member, or give one to a crystal that really has none.", "The cell holds only 2 Mo atoms, so it is a rough stand-in for a random alloy.", "The formation energy is relative to fcc Cu, bcc Mo, bcc W and O₂ molecules."], "values": {"band_gap_eV": 3.42, "mixing_energy_meV_per_atom": 0.2, "interaction_parameter_eV_per_shared_site": 0.013, "formation_energy_eV_per_atom": -1.776, "net_spin_moment_μB_per_atom": 0.0, "mean_sizes_of_spin_moments_in_atomic_spheres_μB": {"Cu": 0.68, "O": 0.05}, "density_g_per_cm3": 7.47, "volume_Å3_per_atom": 11.13, "volume_above_vegards_law_percent": 0.0}, "structure": {"cell": {"a": 4.722, "b": 4.871, "c": 5.874, "alpha": 87.86, "beta": 81.88, "gamma": 86.99}, "sites": [["Cu", "2i", 0.007, 0.2474, 0.3449], [{"W": 0.875, "Mo": 0.125}, "2i", 0.4762, 0.2552, 0.8275], ["O", "2i", 0.2349, 0.9036, 0.3806], ["O", "2i", 0.2489, 0.4299, 0.6487], ["O", "2i", 0.2828, 0.9491, 0.9108], ["O", "2i", 0.2861, 0.4286, 0.1209]], "relaxed_in": "r²SCAN", "starting_structure": "one between the relaxed CuWO4 and CuMoO4, both begun in the structure of CuWO4, which is a measured one from the Crystallography Open Database"}, "ground_state": {"method": "r²SCAN", "program": "dft", "energy_above_hull_meV_per_atom": 4}, "notes_on_the_results": {"notes": ["Among measured and predicted phases the hull is of WO3 (Pbcn), CuO (C2/c) and CuMoO4 (P-1), and lies 4 meV per atom below the end members in this structure, from which the mixing energy is taken.", "The cell's spins were started in the antiferromagnetic order that was found for CuWO4. No other start was tried, so a lower state may exist, and a real alloy's spins may be disordered. The mixing energy is taken from each end member's own lowest state, which for CuMoO4 is antiferromagnetic.", "The structure is the supercell's average, in CuWO4's symmetry, and the atoms lie up to 0.03 Å from its sites. A learned potential took the relaxation's first steps, and DFT finished it."]}, "run_times": {"this_property": ["r²SCAN single point, 2 runs (12 atoms): 9 s (140 k-points, light settings) and 17 s (72 k-points, spin-polarised) on 4 vCPUs (AMD EPYC).", "r²SCAN single point, 25 runs (spin-polarised): from 7 s (12 atoms, 144 k-points, light settings) to 22 s (24 atoms, 160 k-points) on 16 vCPUs (AMD EPYC), summing to 5.2 min.", "r²SCAN relaxation, 3 runs (spin-polarised): from 12 s (24 atoms, 36 k-points, 6 steps) to 40 s (24 atoms, 160 k-points, 6 steps) on 16 vCPUs (AMD EPYC), summing to 69 s.", "r²SCAN single point with band energies, 3 runs (24 atoms, spin-polarised): from 12 s (24 k-points, bands at 16 k-points) to 42 s (160 k-points, bands at 155 k-points) on 16 vCPUs (AMD EPYC), summing to 82 s.", "r²SCAN+SOC single point with band energies (24 atoms, 24 k-points, bands at 16 k-points): 1.8 min on 16 vCPUs (AMD EPYC).", "The learned potential PET-MAD, first guess at the structure, which DFT may not use (12 atoms): 13 s on 4 vCPUs (Intel Xeon).", "r²SCAN single point, 2 runs (12 atoms): 23 s (144 k-points, light settings) and 33 s (72 k-points, spin-polarised) on 4 vCPUs (Intel Xeon).", "r²SCAN single point, 26 runs (spin-polarised): from 4 s (12 atoms, 144 k-points, light settings) to 8.8 min (96 atoms, 48 k-points) on 16 vCPUs, summing to 16 min.", "r²SCAN relaxation, 3 runs (spin-polarised): from 15 s (12 atoms, 144 k-points, 7 steps) to 3.3 min (96 atoms, 12 k-points, 5 steps) on 16 vCPUs (Intel Xeon), summing to 3.9 min.", "r²SCAN single point with band energies, 4 runs (spin-polarised): from 17 s (24 atoms, 160 k-points, bands at 31 k-points) to 17 min (96 atoms, 48 k-points, bands at 39 k-points) on 16 vCPUs, summing to 23 min.", "The learned potential PET-OMat, relaxations of the shaken end members, with the choice of their supercell (96 atoms): 61 s on 4 vCPUs (AMD EPYC).", "icet and the learned potential PET-OMat, search for a special quasirandom structure, and its relaxation to start DFT from (96 atoms): 77 s on 4 vCPUs (AMD EPYC).", "r²SCAN relaxation, unconverged (96 atoms, 12 k-points, spin-polarised, 6 steps): 5.3 min on 16 vCPUs (Intel Xeon).", "HSE06 single point with band energies (96 atoms, 8 k-points, bands at 1 k-point, spin-polarised): 7.0 min on 32 vCPUs (Intel Xeon).", "Together these used 19 vCPU-hours.", "Of these, the runs added for a random alloy's supercell (methods run: r²SCAN, a learned potential, HSE06) used 19 vCPU-hours.", "A calculation may also rest on runs that weren't added for it.", "Its runs, timed or not, include those on its pure end members."]}}